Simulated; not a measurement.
{"formula": "Cu3VTe4", "space_group": "P-43m", "property": "point defect", "of": {"defect": "V vacancy"}, "method": {"name": "r²SCAN+rVV10 supercell at one k-point, searched from several starting structures in PBEsol, corrected for its size, and set against HSE06's band edges", "program": "VASP 6.6.1, with our DFT code for the band edges and the permittivity, and pydefect 0.10.1 for the correction", "known_error": "This sort of defect wasn't checked systematically, but donors' levels deeper than 0.1 eV were 0.4 eV from measured ones on average, and anion vacancies' 0.6 eV; formation energies were 0.5 eV off for Schottky and Frenkel pairs, nearly all in halides, and a like calculation of neutral oxygen vacancies was 0.8 eV off."}, "notes": ["Charges from +1 to −5 were calculated, in a supercell of 48 atoms whose images lie 10.1 Å apart. There, at one mean-value k-point, away from Γ, VASP relaxed 37 defect structures with PBEsol, and then, with r²SCAN+rVV10, the best at each charge that the defect held. A relaxation stops, often at its first step in the second functional, once it is predicted to gain under 4 meV more in the first or 8 meV in the second, and that gain is counted. One that runs out of steps may have up to 50 meV left. The size correction (after Kumagai and Oba) uses a static permittivity of 11.4.", "The remaining notes are on the crystal's structure and ground state.", "r²SCAN+rVV10 puts Cu's and Ag's filled d levels too high, so such a compound's gap is typically 0.6 to 1.1 eV too narrow, and can close."], "caution": "Some of these results are doubtful; see the notes after them.", "values": {"host_band_gap_eV": 1.1, "stable_charges": [1, 0, -1, -2], "further_charges_may_be_stable": true, "transition_levels": [{"charges": "+1/0", "above_valence_band_eV": 0.22, "below_conduction_band_eV": 0.88}, {"charges": "0/-1", "above_valence_band_eV": 0.53, "below_conduction_band_eV": 0.56}, {"charges": "-1/-2", "above_valence_band_eV": 0.8, "below_conduction_band_eV": 0.3}], "formation_energy_with_fermi_level_at_valence_band_top_eV": {"+1": 1.37, "0": 1.59, "-1": 2.12, "-2": 2.92, "-3": 4.22, "-4": 5.71}, "formation_energy_with_fermi_level_in_mid_gap_eV": 1.57, "growth_for_these_energies": {"favours_the_defect": "most", "chemical_potentials_from_elements_at_0_K_eV": {"V": -1.8}, "in_equilibrium_with": ["elemental Te", "solid CuTe from the Materials Project"]}, "opposite_growth": {"chemical_potentials_from_elements_at_0_K_eV": {"V": -1.07}, "in_equilibrium_with": ["elemental Cu", "solid VTe₂ (structure by analogy)"], "adds_to_formation_energy_eV": 0.73}, "unpaired_electrons": {"+1": 0, "0": 1, "-1": 2, "-2": 3}, "capture_of_a_carrier": {"charge_before": 0, "captures": "electron", "zero_phonon_line_eV": 0.57, "relaxation_energy_eV": 0.04, "mean_phonon_energy_meV": null, "huang_rhys_factor": null, "classical_barrier_to_nonradiative_capture_eV": null, "emission_peak_if_radiative_eV": 0.53, "emission_width_at_300_K_eV": 0.1}}, "structure": {"cell": {"a": 5.846}, "sites": [["Cu", "3c", 0, 0.5, 0.5], ["V", "1b", 0.5, 0.5, 0.5], ["Te", "4e", 0.2467, 0.2467, 0.2467]], "relaxed_in": "r²SCAN+rVV10", "starting_structure": "a calculated one from the Materials Project"}, "ground_state": {"method": "r²SCAN+rVV10", "program": "our DFT code", "energy_above_hull_meV_per_atom": 0, "magnetic_order": "none"}, "notes_on_the_results": {"notes": ["Aligned by the mean electrostatic potential, HSE06's valence-band top lies 0.32 eV below r²SCAN+rVV10's, and its conduction-band bottom 0.05 eV above r²SCAN+rVV10's, whose gap is 0.72 eV with the supercell's settings. These values leave out spin–orbit coupling, which narrows the ground state's gap by 0.09 eV. Unless it is said below, a deep level stays put while those edges move, so its depth changes by that edge's shift.", "At a charge of −2, with three unpaired electrons and 66% of the atoms' spin on four V and four Te, its 4 nearest Te (at first 2.56 Å away) move about 0.05 Å inwards, and its 6 nearest Cu (at first 2.92 Å away) move by under 0.05 Å on average. At a charge of −1, with two unpaired electrons and 66% of the atoms' spin on four Te and four V, its 4 nearest Te (at first 2.56 Å away) move about 0.1 Å inwards, and its 6 nearest Cu (at first 2.92 Å away) move by under 0.05 Å on average. At a charge of 0, with one unpaired electron and 33% of the atoms' spin on one Te and one V, its 4 nearest Te (at first 2.56 Å away) move about 0.1 Å inwards, and its 6 nearest Cu (at first 2.92 Å away) move by under 0.05 Å on average. At a charge of +1, its 4 nearest Te (at first 2.56 Å away) move about 0.15 Å inwards, and its 6 nearest Cu (at first 2.92 Å away) move by under 0.05 Å on average.", "At a charge of 0 the defect can capture an electron from the conduction-band bottom, which frees 0.57 eV. The atoms then move, by 1.5 amu^½ Å in mass-weighted distance, and give 0.04 eV to phonons, so the emission peaks at 0.53 eV. They relax too little within the cell for the phonons' energy to be told from noise, but by a classical estimate the band is 0.10 eV wide at half its height at 300 K. As it came, that energy is 16 meV, for a Huang–Rhys factor of 2.3, which is only for information. The two states' parabolas cross 2.0 eV up, which is the classical barrier to capture without light. Any error in HSE06's gap passes into these energies. With so little relaxation the barrier can't be told from noise either. In our tests in GaN, this method's emission peaks were 0.15 to 0.9 eV too low.", "At a charge of −3 or above, the vacancy's holes can bond the anions around it in many ways. So further starting structures brought those anions together, or moved one towards the empty site. The most promising new structures, if any, were also relaxed in r²SCAN+rVV10, and count where it finds them clearly lower. A still lower one isn't ruled out. That near the conduction-band bottom, and at so high a charge, (−1/−2) may not lie in the gap at all, given the error of the correction for the cell's size.", "With the Fermi level at the conduction-band bottom, Cu on V's site and a distant vacancy of Cu together cost 0.6 eV less, so there this vacancy may turn into such a pair.", "With the Fermi level at the valence-band top, the formation energy is 7.36 eV at a charge of −5. By these runs that charge is never stable, and in a larger cell the defect may not keep it.", "The size correction reaches 2.5 eV, so the energy at a charge of −3 and −4 is less sure. The level (+1/0) lies inside r²SCAN's own valence band, and would leave the gap if it moved with that edge to HSE06's. Each charge's spin was chosen at a k-point that splits degenerate levels, and in PBEsol unless another came close there, so a higher one may be the true one."]}, "run_times": {"this_property": ["Our DFT code, r²SCAN single point, 2 runs (8 atoms): 5 s (54 k-points) and 9 s (256 k-points) on 4 vCPUs (Intel Xeon).", "Our DFT code, r²SCAN single point with band energies (8 atoms, 108 k-points, bands at 51 k-points): 8 s on 16 vCPUs (Intel Xeon).", "Our DFT code, r²SCAN single point with band energies, 2 runs (8 atoms): 7 s (108 k-points, bands at 44 k-points) and 7 s (5×5×5 k-mesh, bands at 4 k-points) on 4 vCPUs.", "Our DFT code, HSE06 single point with band energies (8 atoms, 5×5×5 k-mesh, bands at 4 k-points): 96 s on 16 vCPUs (AMD EPYC).", "Our DFT code, HSE06 single point (8 atoms, 5×5×5 k-mesh): 23 s on 16 vCPUs (AMD EPYC).", "Our DFT code, r²SCAN DFPT Γ-point phonons, permittivity and Born charges with their ground state (8 atoms, 108 k-points, further k-points of its own for the field's response): 1.8 min on 4 vCPUs (Intel Xeon 6975P-C).", "pydefect, finite-size charge corrections, 49 runs: 1 to 4 s each on 4 vCPUs, summing to 2.1 min.", "Its runs, timed or not, include those on the perfect crystal, and any on an element, but not those behind its hull of competing phases."]}}